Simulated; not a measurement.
{"formula": "Zr2CoCuZn", "space_group": "P2_1/m", "property": "magnetic ordering temperature, exchange couplings and magnons", "method": {"name": "r²SCAN linear response, with a classical Monte Carlo", "program": "The DFT code and UppASD 6.0.2"}, "notes": ["The spins are turned slightly, with all the electrons free to relax, and the energy is mapped on E = −Σ J e·e over pairs of unit vectors, so a positive J favours parallel spins.", "The model leaves out anisotropy, which can hold a collinear order against a small gain.", "The Curie–Weiss temperature is much rougher than an ordering temperature, and can have the wrong sign where couplings compete.", "A coupling's neighbours are the number of such pairs that an atom of its first site has, on average.", "An element's sites are numbered as they come in the structure.", "The remaining notes are on the crystal's structure and ground state.", "r²SCAN puts the magnetic metals Cr, Fe and Co too low in energy beside many of their compounds, so one that has been made can seem unstable, most of all where that element is among its competing phases.", "r²SCAN can give a metal moments that are too large, or that the real one lacks, and can choose the wrong order."], "caution": "Some of these results are doubtful; see the notes after them.", "values": {"neel_temperature_K": null, "mean_field_temperature_K": null, "curie_weiss_temperature_K": -105, "model_keeps_the_order": false, "magnon_bandwidth_meV": null, "mean_spins_with_what_they_induce_μB": {"Co": 0.59}, "chief_couplings": [{"pair": "Co–Co", "distance_Å": 2.61, "neighbours": 2, "spins": "opposed", "J_meV": -12.2}, {"pair": "Co–Co", "distance_Å": 4.1, "neighbours": 2, "spins": "parallel", "J_meV": 3.0}, {"pair": "Co–Co", "distance_Å": 5.74, "neighbours": 2, "spins": "opposed", "J_meV": -4.2}, {"pair": "Co–Co", "distance_Å": 6.32, "neighbours": 2, "spins": "opposed", "J_meV": 1.8}, {"pair": "Co–Co", "distance_Å": 6.42, "neighbours": 2, "spins": "opposed", "J_meV": -1.3}, {"pair": "Co–Co", "distance_Å": 8.15, "neighbours": 2, "spins": "opposed", "J_meV": -2.0}, {"pair": "Co–Co", "distance_Å": 8.15, "neighbours": 4, "spins": "parallel", "J_meV": 0.3}]}, "structure": {"cell": {"a": 5.951, "b": 4.097, "c": 7.05, "beta": 109.1}, "sites": [["Zr", "2e", 0.0242, 0.25, 0.2083], ["Zr", "2e", 0.6321, 0.25, 0.4033], ["Co", "2e", 0.1068, 0.25, 0.6062], ["Cu", "2e", 0.6735, 0.25, 0.814], ["Zn", "2e", 0.3492, 0.25, 0.9635]], "relaxed_in": "r²SCAN", "starting_structure": "a calculated one from the Alexandria database"}, "ground_state": {"method": "r²SCAN", "program": "dft", "energy_above_hull_meV_per_atom": 92, "magnetic_order": "antiferromagnetic"}, "notes_on_the_results": {"notes": ["The state that began with all its spins parallel has lost its moments, and lies 17 meV per spin above this order in r²SCAN, which is far less than parallel spins do in the model. So its spins don't follow the model, and none of these values can be relied on.", "In this calculation it is a metal. The moment on Zr2 (0.15 μB) counts as induced, and not as a spin. Induced moments are by Hirshfeld's partitioning.", "All of one atom's couplings add up to: Co +43.3 meV. In such a sum each counts as positive where it favours this order. The model fades them out between 12 and 24 Å, and each sum is of the faded ones, though the chief couplings are given whole. In the model, parallel spins lie 35 meV per spin above this order, with the structure held.", "Cooled in UppASD, the model ends in a spiral or canted state, 0.68 meV per spin below this order. That gain is 3.0% of the cooled state's energy. In that state the Co–Co pairs at 6.32 Å that are opposed in this order have a mean cosine of +0.79, and the Co–Co pairs at 6.42 Å that are opposed in this order have a mean cosine of +0.28.", "In a classical Monte Carlo (UppASD) the cooled state orders at 97 K, against 173 K in mean field. Since that state isn't the collinear order that was calculated, neither of its temperatures is given as a value. Couplings from small turns may not hold so far from the calculated order, so they suggest only that turning some spins would lower it. Moments this small change their size as they turn, which the model leaves out, so the temperatures may be wrong by a factor of two or more.", "The response is on a k-mesh of 576 points, with a smearing of 0.1 eV.", "A metal's distant couplings converge slowly. In our test on 142 metals of up to 16 atoms, by the force theorem, a k-mesh 1.5 times as fine, with the couplings faded out by 36 Å, changed the mean-field temperature by a median 1%. It changed those stiffnesses and magnon speeds that we would give as values by a median 3%, and one in ten by over 14%, and it reversed the order's stability against small turns in 9 of the metals."]}, "run_times": {"this_property": ["r²SCAN single point (10 atoms, 96 k-points, spin-polarised, light settings): 42 s on 4 vCPUs (Intel Xeon).", "r²SCAN single point with exchange couplings (10 atoms, 576 k-points, spin-polarised): 16 min on 16 vCPUs (Intel Xeon).", "UppASD, classical Heisenberg Monte Carlo temperature scan with the model's ground state (2 spins and 726 couplings per cell, supercells of some thousands of spins): 4.7 min on 2 vCPUs (AMD EPYC).", "Together these used 4.5 vCPU-hours."]}}